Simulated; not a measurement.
{"formula": "YCuOSe", "space_group": "P4/nmm", "property": "point defect", "of": {"defect": "V on Cu's site"}, "method": {"name": "HSE06 supercell at one k-point, with the atoms held where r²SCAN left them after a search in PBEsol, and corrected for its size", "program": "VASP 6.6.1, with our DFT code for the band gap and the permittivities, and pydefect 0.10.1 for the correction", "known_error": "Twelve levels of V to Ni in five semiconductors, none an oxide or halide, lay 0.2 eV too near the valence band on average and up to 0.75."}, "notes": ["Charges from +4 to −2 were calculated, in a supercell of 64 atoms whose images lie 11.0 Å apart. There, at one mean-value k-point, away from Γ, VASP relaxed 43 defect structures with PBEsol, and then, with r²SCAN, the best at each charge that the defect held. A relaxation stops, often at its first step in the second functional, once it is predicted to gain under 4 meV more in the first or 8 meV in the second, and that gain is counted. One that runs out of steps may have up to 50 meV left. The size correction (after Kumagai and Oba) uses a static permittivity of 14 to 21 by axis.", "Where V has a partly filled d or f shell, its levels are less sure, since its structures and spins come from semilocal functionals, and a hybrid too can misplace such a shell.", "Only the nearest neighbours are listed, so longer bonds may be left out.", "The remaining notes are on the crystal's structure and ground state.", "r²SCAN puts Cu's and Ag's filled d levels too high, so such a compound's gap is typically 0.6 to 1.1 eV too narrow, and can close."], "caution": "Some of these results are doubtful; see the notes after them.", "values": {"host_band_gap_eV": 2.43, "stable_charges": [2, 1, 0, -1], "transition_levels": [{"charges": "+2/+1", "above_valence_band_eV": 0.38, "below_conduction_band_eV": 2.05}, {"charges": "+1/0", "above_valence_band_eV": 1.52, "below_conduction_band_eV": 0.91}, {"charges": "0/-1", "above_valence_band_eV": 1.93, "below_conduction_band_eV": 0.5}]}, "structure": {"origin_choice": 2, "cell": {"a": 3.872, "c": 8.737}, "sites": [["Y", "2c", 0.25, 0.25, 0.3723], ["Cu", "2a", 0.75, 0.25, 0], ["O", "2b", 0.75, 0.25, 0.5], ["Se", "2c", 0.25, 0.25, 0.8185]], "relaxed_in": "r²SCAN", "starting_structure": "a calculated one from the Materials Cloud three-dimensional crystals database, as copied in the data set Massive Atomic Diversity"}, "ground_state": {"method": "r²SCAN", "program": "our DFT code", "energy_above_hull_meV_per_atom": 13, "magnetic_order": "none"}, "notes_on_the_results": {"notes": ["VASP then ran HSE06 on eight of the defect's structures and on the perfect cell, with the atoms held. Those are the states that were stable in r²SCAN or might become so, with any other spin that lay lowest in PBEsol but that neither of the two could hold, and the hybrid hasn't tested any other charge. The valence-band top is the perfect cell's highest level, moved by r²SCAN's step from its k-point to the true top, and the gap of 2.4 eV is HSE06's by our DFT code.", "As the Fermi level rises through the gap, the defect's charge goes from +2 to +1, then 0, then −1. (+2/+1) lies 0.38 eV above the valence-band top and 2.05 eV below the conduction-band bottom. (+1/0) lies 1.52 eV above the valence-band top and 0.91 eV below the conduction-band bottom. (0/−1) lies 1.93 eV above the valence-band top and 0.50 eV below the conduction-band bottom.", "Counting from the valence-band top, the study from r²SCAN's energies, in the same gap, has (+2/+1) at 0.56 eV; (+1/0) at 1.45 eV; (0/−1) at 1.87 eV; (−1/−2) at 2.36 eV.", "At a charge of +2, with two unpaired electrons and 94% of the atoms' spin on one V, it has 4 Se at 2.43 Å and 4 Cu at 2.84 Å, where Cu had 4 Se at 2.50 Å and 4 Cu at 2.74 Å. At a charge of +1, with three unpaired electrons and 94% of the atoms' spin on one V, it has 4 Se at 2.49 to 2.55 Å and 4 Cu at 2.81 to 2.90 Å, where Cu had 4 Se at 2.50 Å and 4 Cu at 2.74 Å. At a charge of 0, with four unpaired electrons and 86% of the atoms' spin on one V, it has 4 Se at 2.54 to 2.70 Å and 5 Cu at 2.79 to 2.98 Å, where Cu had 4 Se at 2.50 Å and 4 Cu at 2.74 Å, and lies 0.3 Å off the site, and one Cu atom has moved 0.9 Å towards the defect's site. At a charge of −1, with five unpaired electrons and 79% of the atoms' spin on one V, it has 4 Se at 2.56 to 2.73 Å and 5 Cu at 2.76 to 2.94 Å, where Cu had 4 Se at 2.50 Å and 4 Cu at 2.74 Å, and lies 0.3 Å off the site, and one Cu atom has moved 1.0 Å towards the defect's site.", "HSE06 often makes so wide a gap too narrow, by a few tenths of an eV or, in the widest, by over 2 eV, so levels may lie further from one edge or both than is given, and one just inside the true gap may be missed."]}, "run_times": {"this_property": ["Our DFT code, r²SCAN single point (8 atoms, 72 k-points): 7 s on 4 vCPUs (AMD EPYC).", "Our DFT code, HSE06 single point with band energies (8 atoms, 72 k-points, bands at 1 k-point): 24 s on 16 vCPUs (AMD EPYC).", "Our DFT code, r²SCAN single point with band energies (8 atoms, 128 k-points, bands at 4 k-points): 8 s on 4 vCPUs (AMD EPYC).", "Our DFT code, r²SCAN DFPT Γ-point phonons, permittivity and Born charges with their ground state (8 atoms, 100 k-points, further k-points of its own for the field's response): 24 s on 16 vCPUs (AMD EPYC).", "pydefect, finite-size charge corrections, 53 runs: 2 to 4 s each on 4 vCPUs (AMD EPYC), summing to 2.2 min.", "Its runs, timed or not, include those on the perfect crystal, and the semilocal search for the defect's structures."]}}